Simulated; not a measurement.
{"formula": "Mg2ZnSi", "space_group": "Amm2", "property": "relaxed structure and formation energy", "method": {"name": "r²SCAN", "program": "dft", "known_error": "On alloys and other crystals with few anions or none in our tests, it missed measured formation enthalpies by 0.05 eV per atom and volumes by 1.5% on average. Its competing phases and elements may have used any of our builds. Put on one zero, their energies agreed within 0.13 meV per atom in nine of ten, but about one magnetic run in fifty ended in another state."}, "notes": ["A learned potential took the relaxation's first steps, and DFT finished it. No distortion of lower symmetry was looked for, except any that an order of spins or orbitals brings, so the crystal may be unstable against one.", "The hull is built from a list of measured and predicted phases of these elements, in the same method. Most of those were relaxed by a learned potential and then loosely by DFT, which in a few left the potential's cell as it was.", "The states at the Fermi level are averaged over about 0.1 eV.", "A label such as Mg1 counts that element's sites, in the structure's order.", "The formation energy is relative to hcp Mg, hcp Zn and diamond Si.", "Our list of phases has no other structure of this formula, so none was compared."], "structure": {"cell": {"a": 3.983, "b": 3.945, "c": 9.535}, "sites": [["Mg", "2a", 0, 0, 0], ["Mg", "2b", 0.5, 0, 0.2869], ["Zn", "2a", 0, 0, 0.7155], ["Si", "2b", 0.5, 0, 0.5727]], "relaxed_in": "r²SCAN", "before_relaxation": {"source": "a calculated one from the Alexandria database", "space_group": "Amm2", "cell": {"a": 4.005, "b": 3.943, "c": 9.642}, "sites": [["Mg", "2a", 0, 0, 0], ["Mg", "2b", 0.5, 0, 0.2865], ["Zn", "2a", 0, 0, 0.7172], ["Si", "2b", 0.5, 0, 0.5705]]}}, "values": {"formation_energy_eV_per_atom": -0.071, "energy_above_hull_meV_per_atom": 105, "cohesive_energy_eV_per_atom": 2.46, "band_gap_eV": 0.0, "states_at_fermi_level_per_eV_per_atom": 0.25, "unenhanced_sommerfeld_coefficient_mJ_per_K2_per_mol_of_atoms": 0.6, "density_g_per_cm3": 3.15, "volume_Å3_per_atom": 18.73, "magnetic_order": "none", "dimensions_of_bonding": 3, "is_polar": true, "nearest_neighbours_Å": {"Zn–Si": 2.41, "Mg–Zn": 2.71, "Mg–Si": 2.73}, "neighbours": {"Mg1": "3 Zn (1 at 2.71 and 2 at 2.85 Å), 4 Si at 2.89 Å and 6 Mg (2 at 3.38 and 4 at 3.46 Å)", "Mg2": "3 Si (1 at 2.73 and 2 at 2.84 Å), 4 Zn at 2.88 Å and 6 Mg (2 at 3.38 and 4 at 3.46 Å)", "Zn": "2 Si at 2.41 Å (111° apart) and 7 Mg (1 at 2.71, 2 at 2.85 and 4 at 2.88 Å)", "Si": "2 Zn at 2.41 Å (111° apart) and 7 Mg (1 at 2.73, 2 at 2.84 and 4 at 2.89 Å)"}, "shortest_distances_of_other_pairs_Å": {"Zn–Zn": 3.94, "Si–Si": 3.94}, "lowest_mixture_of_other_formulas": [{"formula": "Mg2Si", "space_group": "Fm-3m", "share_of_atoms": 0.562, "formation_energy_eV_per_atom": -0.204, "structure_is_from": "the Materials Project"}, {"formula": "MgZn2", "space_group": "P6_3/mmc", "share_of_atoms": 0.375, "formation_energy_eV_per_atom": -0.165, "structure_is_from": "the Materials Project"}, {"formula": "Si", "share_of_atoms": 0.062}], "energy_above_that_mixture_meV_per_atom": 105}, "notes_on_the_results": {"notes": ["No moments survive from a start with parallel spins."]}, "run_times": {"relaxation_and_ground_state": ["The learned potential PET-MAD, first guess at the structure, which DFT may not use (4 atoms): 12 s on 4 vCPUs (AMD EPYC).", "r²SCAN single point, 3 runs (4 atoms): from 4 s (420 k-points, light settings) to 18 s (420 k-points, spin-polarised, light settings) on 4 vCPUs, summing to 29 s.", "r²SCAN relaxation (4 atoms, 480 k-points, 5 steps): 13 s on 4 vCPUs (AMD EPYC).", "r²SCAN relaxation (4 atoms, 3,024 k-points, 6 steps): 19 s on 16 vCPUs (AMD EPYC).", "r²SCAN single point with band energies (4 atoms, 560 k-points, bands at 462 k-points): 24 s on 4 vCPUs (Intel Xeon).", "Together these used 10 vCPU-minutes."]}}